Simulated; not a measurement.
{"formula": "Cs2Hg3S4", "space_group": "Ibam", "property": "Seebeck coefficient against doping and temperature", "of": {"carriers": "holes"}, "method": {"name": "Boltzmann equation at a constant relaxation time, on HSE06's bands with spin–orbit coupling, as our own script fitted them to its levels and r²SCAN's", "program": "The DFT code and BoltzTraP2 26.3.1", "known_error": "In our only tests with gaps over 1 eV in r²SCAN, on three oxides and TiCoSb, whose gaps reach 2.2 eV, it fell short of all 14 measured coefficients, typically by a third. Our checks add no k-points between the lines that a note describes, so a value can occasionally be off by several times what they show, above all where many bands cross near an edge, as in a supercell."}, "notes": ["Each mass is that of one parabolic band with as many holes and the same conductivity or Seebeck coefficient.", "The values without an axis are for grains of all orientations side by side.", "While one sign of carrier conducts, the coefficient depends on how the relaxation time changes with energy, and not on its length. The second set of values has scattering in proportion to the density of states, which in doped crystals missed measurements by more, nearly always falling short, and sometimes had the wrong sign.", "Doping only moves the Fermi level in the static crystal's bands, which is crude at 10²¹ per cm³. Phonon drag and polarons are left out, and whether the crystal can be so doped or so heated isn't calculated.", "The remaining notes are on the crystal's structure and ground state.", "The gap in r²SCAN+rVV10 is typically 20 to 30% too narrow, by our tests."], "caution": "Some of these results are doubtful; see the notes after them.", "structure": {"cell": {"a": 6.252, "b": 11.627, "c": 14.379}, "sites": [["Cs", "8j", 0.2407, 0.3799, 0], ["Hg", "4a", 0, 0, 0.25], ["Hg", "8g", 0, 0.3431, 0.25], ["S", "16k", 0.2215, 0.1326, 0.1414]], "relaxed_in": "r²SCAN+rVV10", "starting_structure": "a measured one from the Crystallography Open Database"}, "values": {"net_doping_per_cm3": [1e+18, 1e+19, 1e+20, 1e+21], "seebeck_coefficient_microvolt_per_K": {"300 K": [721, 523, 329, 158], "600 K": [810, 612, 414, 220], "900 K": [850, 652, 453, 257]}, "seebeck_coefficient_with_scattering_by_density_of_states_microvolt_per_K": {"300 K": [640, 442, 249, 106], "600 K": [778, 580, 384, 206], "900 K": [841, 643, 446, 255]}, "seebeck_coefficient_by_axis_microvolt_per_K": {"a": {"300 K": [753, 555, 359, 178], "600 K": [848, 650, 452, 259], "900 K": [900, 702, 504, 308]}, "b": {"300 K": [700, 502, 310, 152], "600 K": [789, 590, 393, 198], "900 K": [819, 620, 422, 223]}, "c": {"300 K": [725, 527, 331, 153], "600 K": [805, 606, 408, 214], "900 K": [834, 636, 438, 239]}}, "conductivity_over_relaxation_time_1e18_per_ohm_m_s": {"300 K": [0.0054, 0.054, 0.52, 4.3], "600 K": [0.0038, 0.038, 0.38, 3.6], "900 K": [0.0034, 0.034, 0.34, 3.3]}, "conductivity_over_relaxation_time_by_axis_1e18_per_ohm_m_s": {"a": {"300 K": [0.0031, 0.031, 0.31, 2.9], "600 K": [0.0028, 0.028, 0.28, 2.8], "900 K": [0.0031, 0.031, 0.31, 3.1]}, "b": {"300 K": [0.006, 0.06, 0.57, 4.2], "600 K": [0.0037, 0.037, 0.36, 3.3], "900 K": [0.0029, 0.029, 0.28, 2.7]}, "c": {"300 K": [0.0071, 0.071, 0.7, 5.7], "600 K": [0.005, 0.05, 0.5, 4.6], "900 K": [0.0042, 0.042, 0.42, 4.0]}}, "fermi_level_below_the_valence_band_top_eV": {"300 K": [-0.16, -0.1, -0.03, 0.04], "600 K": [-0.37, -0.26, -0.14, -0.01], "900 K": [-0.61, -0.43, -0.25, -0.06]}, "conductivity_mass_in_electron_masses": {"300 K": [5.2, 5.2, 5.4, 6.6], "600 K": [7.3, 7.4, 7.4, 7.9], "900 K": [8.3, 8.3, 8.3, 8.6]}, "seebeck_mass_in_electron_masses": {"300 K": [5.8, 5.8, 6.0, 6.6], "600 K": [5.8, 5.8, 5.8, 5.7], "900 K": [5.3, 5.3, 5.3, 5.2]}, "highest_power_factor_over_relaxation_time_1e10_W_per_m_K2_s": {"300 K": 11, "600 K": 17, "900 K": 22}, "doping_at_that_power_factor_per_cm3": {"300 K": 1e+21, "600 K": 1e+21, "900 K": 1e+21}, "seebeck_coefficient_at_that_power_factor_microvolt_per_K": {"300 K": 158, "600 K": 220, "900 K": 257}, "gap_of_these_bands_eV": 2.89}, "ground_state": {"method": "r²SCAN+rVV10", "program": "dft", "energy_above_hull_meV_per_atom": 0, "magnetic_order": "none"}, "notes_on_the_results": {"notes": ["The holes are so heavy that they may hop rather than move in bands, which the calculation assumes.", "The bands are r²SCAN's, corrected by a fit to HSE06's own levels at 36 k-points. Near the edges the fit misses a point that is left out of it by about 4 meV, on average.", "The bands have a gap of 2.89 eV, against a gap of 2.29 eV in r²SCAN with spin–orbit coupling.", "Within 0.3 eV of their top, the valence bands have maxima at Γ (one valley), at Γ (one valley, 0.07 eV lower), at a point near k = (0.5, 0.28, 0) (2 valleys, 0.14 eV lower), at the zone-boundary point k = (0.5, 0.5, 0) (2 valleys, 0.18 eV lower) and further off at other points. Here k is in the reciprocal axes of the conventional cell. Valleys with a barrier of under 15 meV between them count as one. Where two bands cross, the interpolation can make the crossing look like a valley.", "The sums count the calculated bands' states within 1.2 eV of the band edges, with BoltzTraP2's limit on the Fermi function's argument (fd._FD_XMAX) set to 60. For the second set, our script finds the mean squared velocity at each energy in bins of 0.005 meV, on up to eight randomly shifted k-meshes.", "BoltzTraP2 interpolated the bands from 661 k-points that symmetry leaves distinct, and misses further points near the edges by about 1 meV. The crystal's lattice planes lie up to 9.0 Å apart, so each k-point near a band edge was put on a line of 16 across the zone, at right angles to those planes. As a check, the sums were repeated with lines of half as many, with other random shifts. That changes the given tables of Seebeck coefficients and conductivities by 2% or less, with a coefficient's size taken as at least 86 μV/K and at most 500.", "The highest power factor is sought among the dopings of 10¹⁷ to 10²¹ per cm³ that give the coefficient the carriers' own sign, and leave the Fermi level within 0.5 eV of the gap. At 300, 600 and 900 K it is still rising at one of those limits."]}, "run_times": {"this_property": ["r²SCAN single point, 2 runs (18 atoms): 14 s (24 k-points) and 23 s (80 k-points) on 4 vCPUs (AMD EPYC).", "r²SCAN single point with band energies, 2 runs (18 atoms, 24 k-points): 8 s (bands at 59 k-points) and 9 s (bands at 19 k-points) on 16 vCPUs (AMD EPYC).", "r²SCAN+SOC single point with band energies, 6 runs (18 atoms, 24 k-points): from 19 s (bands at 1 k-point) to 77 s (bands at 46 k-points) on 16 vCPUs, summing to 4.6 min.", "Gaussian-process model of a hybrid's correction to the bands, 3 runs: 1 to 2 s each on 4 vCPUs (AMD EPYC), summing to 5 s.", "HSE06+SOC single point with band energies, 5 runs (18 atoms, 16 k-points, bands at 6 k-points, light settings): 1.9 to 4.5 min each on 32 vCPUs (Intel Xeon), summing to 17 min.", "r²SCAN+SOC single point with band energies, 8 runs (18 atoms, 24 k-points): from 63 s (bands at 68 k-points) to 3.9 min (bands at 67 k-points) on 16 vCPUs (Intel Xeon), summing to 18 min.", "BoltzTraP2, band interpolation and Boltzmann transport, 2 runs (18 atoms, 16 bands): 16 s (311 irreducible k-points) and 20 s (661 irreducible k-points) on 4 vCPUs (AMD EPYC).", "BoltzTraP2, band interpolation and search for valleys (18 atoms, 16 bands, 127 irreducible k-points): 3 s on 4 vCPUs (AMD EPYC).", "Together these used 15 vCPU-hours."]}}